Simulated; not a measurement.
{"formula": "Mn3FeAl4", "space_group": "P4/mmm", "property": "magnetic ground state among collinear orders", "method": {"name": "r²SCAN", "program": "dft", "known_error": "On metals of V to Ni other than oxides and halides in our tests, it told rightly whether a magnet has a net moment or is an antiferromagnet in 82 of 96, made strong magnets' net moments 14% too large on average, and gave moments to 13 of 22 that have no magnetic order. Its competing phases and elements may have used one too. Put on one zero, their energies agreed within 0.13 meV per atom in nine of ten, but about one magnetic run in fifty ended in another state."}, "notes": ["The moments are spins alone, and a site's is that within a sphere whose radius is about 0.4 of its atom's shortest bond.", "A label such as Mn1 counts that element's sites, in the structure's order.", "The polarisation is averaged over about 0.1 eV.", "Moments that are too large can reverse the polarisation's sign, as they do in iron.", "r²SCAN puts the magnetic metals Cr, Fe and Co too low in energy beside many of their compounds, so one that has been made can seem unstable, most of all where that element is among its competing phases.", "In our tests r²SCAN made most magnetic metals' net moments too large, a few by over half. A weak moment can be several times too large, and even a large one may not be real.", "r²SCAN's large moments on Mn made several metals' volumes over 5% too large in our tests."], "caution": "Some of these results are doubtful; see the notes after them.", "structure": {"cell": {"a": 2.754, "c": 14.367}, "sites": [["Mn", "1a", 0, 0, 0], ["Mn", "2g", 0, 0, 0.2523], ["Fe", "1b", 0, 0, 0.5], ["Al", "2h", 0.5, 0.5, 0.1263], ["Al", "2h", 0.5, 0.5, 0.3776]], "relaxed_in": "r²SCAN", "starting_structure": "a calculated one from the Alexandria database"}, "values": {"magnetic_order": "ferrimagnetic", "kind_of_order_is_decided_in_this_method": true, "net_moment_μB_per_formula_unit": 0.59, "magnetisation_T": 0.063, "site_moments_μB": {"Mn1": -3.15, "Mn2": 3.13, "Fe": -2.58}, "spin_polarisation_at_fermi_level_percent": 18, "list_of_orders": [{"order": "the ground state's order (spins opposed in none of the Mn1–Mn1 pairs at 2.75 Å, all of the Fe–Mn2 pairs at 3.56 Å and all of the Mn1–Mn2 pairs at 3.62 Å)", "energy_meV_per_magnetic_atom": -55}, {"order": "Fe opposed to Mn (spins opposed in none of the Mn1–Mn1 pairs at 2.75 Å, all of the Fe–Mn2 pairs at 3.56 Å and none of the Mn1–Mn2 pairs at 3.62 Å)", "energy_meV_per_magnetic_atom": -42}, {"order": "spins opposed in none of the Mn1–Mn1 pairs at 2.75 Å, none of the Fe–Mn2 pairs at 3.56 Å and all of the Mn1–Mn2 pairs at 3.62 Å", "energy_meV_per_magnetic_atom": -17.1}, {"order": "parallel spins", "energy_meV_per_magnetic_atom": 0}, {"order": "spins opposed in all of the Mn1–Mn1 pairs at 2.75 Å, all of the Fe–Mn2 pairs at 3.56 Å and none of the Mn1–Mn2 pairs at 3.62 Å (2.0 μB on Fe)", "energy_meV_per_magnetic_atom": 179}]}, "ground_state": {"method": "r²SCAN", "program": "dft", "energy_above_hull_meV_per_atom": 14}, "notes_on_the_results": {"notes": ["By their coarse meshes of k-points, the list's energies can be several meV off.", "Spins are parallel out to 2.75 Å, and opposed in all of the Fe–Mn2 pairs at 3.56 Å and in all of the Mn1–Mn2 pairs at 3.62 Å.", "This is the lowest state found from 32 collinear starts. The list's distances and energies, per Mn or Fe atom, are from rougher runs with fewer k-points, on one structure close to the final one. With the two compared states relaxed and with the full k-points, this state lies 39 meV per Mn or Fe atom below parallel spins. The list leaves out further states, from +212 up.", "Parallel spins gain 10.7 meV per Mn or Fe atom when they are relaxed from the opposed order's symmetrised structure and larger moments. That shifts atoms by up to 0.10 Å, and the gain includes any tilts or other moves that come with it. The comparison of the orders is with that state."]}}